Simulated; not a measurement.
{"formula": "LaPt2", "space_group": "Fd-3m", "property": "relaxed structure and ground state", "method": {"name": "PBE0", "program": "dft", "in_general": "The crystal is relaxed with density functional theory in a plane-wave PAW code, using PBE0, a hybrid functional with a quarter of exact exchange, with spin. DFT starts from a learned potential's guess (PET-MAD or PET-OMat) where that lies near the starting structure, and from the starting structure too where the guess goes far. A few collinear magnetic orders are tried wherever a moment survives, and the relaxation keeps the starting symmetry unless such an order lowers it. All this is at 0 K, for perfectly ordered crystals, without zero-point energy, spin–orbit coupling, a Hubbard U or long-range dispersion forces. Here r²SCAN relaxes each crystal first and searches its magnetic orders. PBE0 then relaxes it again on a coarser k-mesh, and its energy is corrected to the usual mesh by the change that r²SCAN shows between the two. In HSE06, where we tested it, that leaves an error of about 2 meV per atom in an insulator, and up to 20 in a metal. Where both functionals give a crystal no moments and a gap of over 0.15 eV, and r²SCAN shows that the coarser mesh displaces its structure, that is corrected in the same way."}, "notes": ["PBE0 began from r²SCAN's result, and ran on a coarser k-mesh. Its energy is corrected to the usual mesh by the change that r²SCAN shows between the two, which in a metal leaves it uncertain by 5 to 20 meV per atom."], "structure": {"origin_choice": 2, "cell": {"a": 7.806}, "sites": [["La", "8a", 0.125, 0.125, 0.125], ["Pt", "16d", 0.5, 0.5, 0.5]], "relaxed_in": "PBE0", "starting_structure": "a measured one from the Crystallography Open Database", "before_relaxation": {"space_group": "Fd-3m", "origin_choice": 2, "cell": {"a": 7.781}, "sites": [["La", "8a", 0.125, 0.125, 0.125], ["Pt", "16d", 0.5, 0.5, 0.5]]}}, "values": {"volume_Å3_per_atom": 19.82, "density_g_per_cm3": 14.78, "formation_energy_eV_per_atom": -1.215, "band_gap_eV": 0.0, "magnetic_order": "none"}, "measured": ["Measured at an unlisted temperature: a = 7.781 Å (Erdmann and Keller, Journal of Solid State Chemistry 7, 40, 1973; COD 1523578). The relaxed volume is 1.0% larger."], "notes_on_the_results": {"notes": ["Relaxed LaPt₂: space group Fd-3m, 6 atoms in the primitive cell, 19.82 Å³ per atom, 14.78 g/cm³", "Neighbours: La has 12 Pt at 3.24 Å and 4 La at 3.38 Å. Pt has 6 Pt at 2.76 Å and 6 La at 3.24 Å [icosahedron].", "Formation energy: −1.215 eV per atom, from double hcp La (space group P6_3/mmc) and fcc Pt (space group Fm-3m, ferromagnetic in the lowest state that our search found in PBE0, unlike the real metal).", "Magnetism: no moments. No lower state with moments came from a search in r²SCAN, or from a start with high spins in PBE0.", "r²SCAN had relaxed the crystal to 19.95 Å³ per atom.", "Band gap (PBE0): none, so it is a metal."]}, "run_times": {"this_calculation": ["r²SCAN single point, 7 runs (6 atoms): from 3 s (7×7×7 k-mesh, light settings) to 5 s (9×9×9 k-mesh) on 4 vCPUs (AMD EPYC), summing to 29 s.", "r²SCAN relaxation (6 atoms, 7×7×7 k-mesh, 4 steps): 9 s on 4 vCPUs (AMD EPYC).", "PBE0 single point, 3 runs (6 atoms, 5×5×5 k-mesh): from 29 s to 98 s (spin-polarised) on 16 vCPUs, summing to 3.3 min.", "PBE0 relaxation (6 atoms, 5×5×5 k-mesh, 4 steps): 78 s on 16 vCPUs (Intel Xeon).", "Together these used 77 vCPU-minutes."]}}